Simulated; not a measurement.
{"conductor": "NiAl (CsCl type)", "boundary": "Σ3 (111)[1-10] symmetric tilt boundary", "disorientation_deg": 60.0, "guest": "Sn in place of Al", "series": ["The resistance that guests add to the Σ3 (111)[1-10] symmetric tilt boundary of NiAl (CsCl type)", "The resistance that Sn adds to conductors' grain boundaries"], "method": "Landauer transmission at zero bias between two semi-infinite perfect crystals, from plane-wave PAW DFT in our DFT code, in r²SCAN, PBEsol and LAK (the meta-GGA of Lebeda, Aschebrock and Kümmel), all on one structure. The junction's potential comes from a slab of 61 atoms, with about 15 Å or more of each crystal, k-points that span 38 Å or more, a Gaussian smearing of 0.1 eV and no search for lower electronic states. Each crystal's potential comes from a bulk run of its own. The plane waves fade out smoothly around 480 eV in r²SCAN, 360 eV in PBEsol and 570 eV in LAK. The conductance per area, G, is averaged over the electrons' energies at 300 K, with the atoms at rest, and is summed over 1,362 inequivalent k-points in r²SCAN, which the program refined. With G₁ and G₂ the perfect crystals' ballistic conductances, the specific resistance is 1/G − (1/G₁ + 1/G₂)/2, a formula that takes the arriving electrons' directions to be randomised. 1 fΩ m² is 10⁻¹⁵ Ω m². Those sizes and methods are of the cell with 7.04 guests per nm². The clean boundary has the same cutoffs, in its own repeat.", "structure_found_by": "The clean boundary is flat, ordered and at 0 K. 665 trials on interatomic potentials, ranked by the learned potential PET-MAD, proposed its forms, at the crystal's own composition. r²SCAN relaxed the best in a periodic bicrystal, whose boundaries are about 14 Å apart, and this is the lowest that ended soundly, or the simplest that ties with it. It was then set between two perfect crystals at r²SCAN's lattice, which were held at the offset of that bicrystal's grains, and r²SCAN relaxed the 21 Å between them again, in a slab with about 7 Å or more of each. At 1.76 guests per nm², a learned potential proposed the guest's sites, r²SCAN relaxed 3 of them, and the lowest sound one was taken. Each denser cell starts from that site in a smaller repeat, with no new search, so it needn't be the lowest form at its coverage, and whether it would form wasn't calculated. Every cell was relaxed as a bicrystal with guests at one of its two boundaries, whose grains could part and slide, and then between perfect crystals as the clean one was. The guests are an ordered array, and not a random one. The dilute guest had no moment over 0.1 μB, so no cell has spin.", "tests": "On 15 ordered grain boundaries in 11 conductors, 25 Å of each crystal in the slab changed the resistance by at most 0.5%. Relaxing a region about 10 Å thicker around each of those boundaries changed its resistance by at most 2%. As a second code, SIESTA with TBtrans repeated 200 of our smaller ordered boundaries in PBEsol, on the same structures and by the same formula. Of those, 95 had a guest, and 183 were drawn at random. It gave no result on 2 more. Our DFT code's whole resistance differed from SIESTA's by a median 1.3%, and by at most 20%. In seven null tests, in which the guest was the host's own atom in a shaken supercell, the resistance came within 1.5% of the clean boundary's, and our margin for a real change is twice that. Without the refined run, what the guests add in the main method moved by a median 0.2% of the clean boundary's resistance, and by at most 3%, in 51 cells of 19 cases. A null test at copper's coherent twin was then 3.6% off, so without that run the margin is 7% at a boundary that reflects under a tenth.", "lab_check": "We found no usable measurement of what a known amount of an impurity adds to a boundary's resistance. On elemental metals' clean boundaries this method missed its lab check, as in earlier studies, since real polycrystals resisted up to several times as much.", "the_dilute_site": {"about": "In r²SCAN, PBEsol and RPBE, on r²SCAN's structures, scaled to each method's lattice, at a fixed length and at 0 K. A negative energy favours the boundary over the guest's lowest such site in the bulk. In 20 tests, twice the area moved such an energy by about 0.04 eV on average (3 to 6% of the mean size), and by 0.2 eV at most. The lab check above isn't of these energies.", "sort": "in place of Al", "distance_from_the_boundary's_plane_A": 0.0, "segregation_energy_eV": {"r²SCAN": -0.9, "PBEsol": -0.82, "RPBE": -0.82}}, "by_coverage": [{"guests_per_nm2": 1.76, "guests'_spacing_along_their_rows_and_between_those_A": [8.1, 7.0], "doubts": ["Some of these results are doubtful; see the notes after them."], "results": {"r²SCAN": {"specific_resistance_fOhm_m2": 0.703, "conductance_per_fOhm_m2": 0.6139, "perfect_crystal's_ballistic_conductance_per_fOhm_m2": 1.08, "percent_of_channels_reflected": 43.2, "program's_estimate_of_the_k_sum's_error_in_the_conductance_percent": 0.7}, "PBEsol": {"specific_resistance_fOhm_m2": 0.685, "conductance_per_fOhm_m2": 0.622, "perfect_crystal's_ballistic_conductance_per_fOhm_m2": 1.08, "percent_of_channels_reflected": 42.6, "program's_estimate_of_the_k_sum's_error_in_the_conductance_percent": 0.6}, "LAK": {"specific_resistance_fOhm_m2": 0.72, "conductance_per_fOhm_m2": 0.6073, "perfect_crystal's_ballistic_conductance_per_fOhm_m2": 1.08, "percent_of_channels_reflected": 43.7, "program's_estimate_of_the_k_sum's_error_in_the_conductance_percent": 0.7}}, "clean_boundary's_specific_resistance_fOhm_m2": {"r²SCAN": 0.7, "PBEsol": 0.679, "LAK": 0.718}, "added_resistance_fOhm_m2": {"r²SCAN": 0.004, "PBEsol": 0.006, "LAK": 0.002}, "added_as_percent_of_the_clean": {"r²SCAN": 1, "PBEsol": 1, "LAK": 0}, "agreement": "The change is within our margin of 3% in every method.", "in_r²SCAN": {"guest's_neighbours_within_1.25_times_its_shortest_bonds_A": {"Ni": [2.65, 2.65, 2.65, 2.65, 2.65, 2.65, 2.68, 2.69], "Al": [3.0, 3.0, 3.0, 3.0, 3.0, 3.0]}, "widening_over_the_clean_boundary_A": 0.09, "grains'_slide_from_the_start_A": 0.0, "largest_change_in_a_distance_under_3.5_A_from_the_start_A": 0.01, "guest's_Bader_charge_e": 0.24}, "notes_on_the_results": {"doubts": ["In r²SCAN and PBEsol and LAK this cell or the clean one lacks the second, refined self-consistent run, so their difference is less sure."]}}, {"guests_per_nm2": 3.52, "guests'_spacing_along_their_rows_and_between_those_A": [4.0, 7.0], "doubts": ["Some of these results are doubtful; see the notes after them."], "results": {"r²SCAN": {"specific_resistance_fOhm_m2": 0.702, "conductance_per_fOhm_m2": 0.6144, "perfect_crystal's_ballistic_conductance_per_fOhm_m2": 1.08, "percent_of_channels_reflected": 43.1, "program's_estimate_of_the_k_sum's_error_in_the_conductance_percent": 0.7}, "PBEsol": {"specific_resistance_fOhm_m2": 0.683, "conductance_per_fOhm_m2": 0.6229, "perfect_crystal's_ballistic_conductance_per_fOhm_m2": 1.08, "percent_of_channels_reflected": 42.5, "program's_estimate_of_the_k_sum's_error_in_the_conductance_percent": 0.7}, "LAK": {"specific_resistance_fOhm_m2": 0.716, "conductance_per_fOhm_m2": 0.6086, "perfect_crystal's_ballistic_conductance_per_fOhm_m2": 1.08, "percent_of_channels_reflected": 43.6, "program's_estimate_of_the_k_sum's_error_in_the_conductance_percent": 0.7}}, "clean_boundary's_specific_resistance_fOhm_m2": {"r²SCAN": 0.7, "PBEsol": 0.679, "LAK": 0.718}, "added_resistance_fOhm_m2": {"r²SCAN": 0.002, "PBEsol": 0.004, "LAK": -0.002}, "added_as_percent_of_the_clean": {"r²SCAN": 0, "PBEsol": 1, "LAK": 0}, "agreement": "The change is within our margin of 3% in every method.", "in_r²SCAN": {"guest's_neighbours_within_1.25_times_its_shortest_bonds_A": {"Ni": [2.65, 2.65, 2.66, 2.66, 2.66, 2.66, 2.71, 2.71], "Al": [3.02, 3.02, 3.04, 3.04, 3.04, 3.04]}, "widening_over_the_clean_boundary_A": 0.18, "grains'_slide_from_the_start_A": 0.0, "largest_change_in_a_distance_under_3.5_A_from_the_start_A": 0.1, "guest's_Bader_charge_e": 0.27}, "notes_on_the_results": {"doubts": ["In r²SCAN and PBEsol and LAK this cell or the clean one lacks the second, refined self-consistent run, so their difference is less sure."]}}, {"guests_per_nm2": 7.04, "guests'_spacing_along_their_rows_and_between_those_A": [4.0, 3.5], "doubts": ["Some of these results are doubtful; see the notes after them."], "results": {"r²SCAN": {"specific_resistance_fOhm_m2": 0.64, "conductance_per_fOhm_m2": 0.6383, "perfect_crystal's_ballistic_conductance_per_fOhm_m2": 1.08, "percent_of_channels_reflected": 40.9, "program's_estimate_of_the_k_sum's_error_in_the_conductance_percent": 0.5}, "PBEsol": {"specific_resistance_fOhm_m2": 0.628, "conductance_per_fOhm_m2": 0.6446, "perfect_crystal's_ballistic_conductance_per_fOhm_m2": 1.08, "percent_of_channels_reflected": 40.5, "program's_estimate_of_the_k_sum's_error_in_the_conductance_percent": 0.5}, "LAK": {"specific_resistance_fOhm_m2": 0.657, "conductance_per_fOhm_m2": 0.631, "perfect_crystal's_ballistic_conductance_per_fOhm_m2": 1.08, "percent_of_channels_reflected": 41.4, "program's_estimate_of_the_k_sum's_error_in_the_conductance_percent": 0.6}}, "clean_boundary's_specific_resistance_fOhm_m2": {"r²SCAN": 0.7, "PBEsol": 0.679, "LAK": 0.718}, "added_resistance_fOhm_m2": {"r²SCAN": -0.059, "PBEsol": -0.051, "LAK": -0.061}, "added_as_percent_of_the_clean": {"r²SCAN": -8, "PBEsol": -8, "LAK": -9}, "agreement": "All 3 methods with a value have it lower the resistance, by 8% to 9%.", "in_r²SCAN": {"guest's_neighbours_within_1.25_times_its_shortest_bonds_A": {"Ni": [2.67, 2.67, 2.67, 2.67, 2.67, 2.67, 2.76, 2.76], "Al": [3.11, 3.11, 3.11, 3.11, 3.11, 3.11]}, "widening_over_the_clean_boundary_A": 0.36, "grains'_slide_from_the_start_A": 0.01, "largest_change_in_a_distance_under_3.5_A_from_the_start_A": 0.18, "guest's_Bader_charge_e": 0.32}, "notes_on_the_results": {"doubts": ["In r²SCAN and PBEsol and LAK this cell or the clean one lacks the second, refined self-consistent run, so their difference is less sure."]}}], "the_boundary": {"about": "In r²SCAN, for the clean boundary in the periodic bicrystal. A bond joins unlike atoms within 3.1 Å. An atom is disturbed if its neighbours lie, as a root mean square, over a tenth of the shortest bond from their places in either grain.", "lattice_constants_A": [2.864, 2.864, 2.864], "energy_J_m2": 0.834, "excess_volume_A3_per_A2": 0.34, "repeat's_area_A2": 14.2, "the_boundary's_plane_is": "a mirror", "disturbed_atoms_per_nm2": 35.2, "net_bonds_missing_per_nm2": 14.1, "shortest_distances_A": {"bicrystal": {"Al–Al": 2.83, "Al–Ni": 2.34, "Ni–Ni": 2.36}, "bulk": {"Al–Al": 2.86, "Al–Ni": 2.48, "Ni–Ni": 2.86}}}, "structure_at_7.04_guests_per_nm2": {"guest's_place_among_the_atoms_between_counted_from_0": 12, "repeat_in_the_plane_A": [[4.05, 0.0, 0.0], [2.025, 3.5074, 0.0]], "lower_crystal": {"fills_the_heights_below_A": 3.06, "vectors_A": [[-2.025, 3.5074, 0.0], [-4.05, 0.0, 0.0], [-2.025, 1.1691, 1.6534]], "atoms_A": [["Ni", 3.043, 1.76, 4.3], ["Al", 3.043, 1.76, 6.78]]}, "atoms_between_A": [["Al", 5.068, 2.929, 3.47], ["Ni", 3.043, 1.76, 4.301], ["Al", 1.018, 0.591, 5.122], ["Ni", 5.068, 2.929, 5.949], ["Al", 3.043, 1.76, 6.777], ["Ni", 1.018, 0.591, 7.591], ["Al", 5.068, 2.929, 8.447], ["Ni", 3.042, 1.76, 9.239], ["Al", 1.018, 0.591, 10.057], ["Ni", 5.068, 2.929, 10.985], ["Al", 3.043, 1.76, 11.702], ["Ni", 1.018, 0.591, 12.458], ["Sn", 5.068, 2.929, 13.746], ["Ni", 1.018, 0.591, 15.033], ["Al", 3.043, 1.76, 15.789], ["Ni", 5.068, 2.929, 16.506], ["Al", 1.018, 0.591, 17.434], ["Ni", 3.043, 1.76, 18.252], ["Al", 5.068, 2.929, 19.044], ["Ni", 1.018, 0.591, 19.9], ["Al", 3.043, 1.76, 20.714], ["Ni", 5.068, 2.929, 21.542], ["Al", 1.018, 0.591, 22.369], ["Ni", 3.043, 1.76, 23.19], ["Al", 5.068, 2.929, 24.021]], "upper_crystal": {"fills_the_heights_above_A": 24.431, "vectors_A": [[2.025, -3.5074, 0.0], [4.05, 0.0, 0.0], [2.025, -1.1691, 1.6534]], "atoms_A": [["Ni", 3.043, 1.76, 18.231], ["Al", 3.043, 1.76, 20.711]]}}, "run_times": ["r²SCAN relaxation between two leads, in our DFT code, 2 runs (41 atoms): 14 to 45 s each on 16 vCPUs (AMD EPYC).", "r²SCAN relaxation of a bicrystal and its third vector, in our DFT code, 2 runs (128 atoms): 12 to 102 s each on 32 vCPUs (AMD EPYC, AMD EPYC 9755).", "r²SCAN relaxation between two leads, in our DFT code (160 atoms): 219 s on 32 vCPUs (AMD EPYC 9755).", "r²SCAN transmission in our DFT code (240 atoms): 238 s on one H100.", "PBEsol transmission in our DFT code (240 atoms): 4,231 s on 32 vCPUs (AMD EPYC).", "LAK transmission in our DFT code (240 atoms): 469 s on one H100.", "r²SCAN transmission in our DFT code, 2 runs (61 atoms): 159 to 583 s each on 16 vCPUs (AMD EPYC, Intel Xeon 6975P-C).", "PBEsol transmission in our DFT code, 2 runs (61 atoms): 201 to 497 s each on 16 vCPUs (AMD EPYC, Intel Xeon).", "LAK transmission in our DFT code, 2 runs (61 atoms): 148 to 1,645 s each on 16 vCPUs (AMD EPYC, Intel Xeon).", "r²SCAN relaxation of a bicrystal and its third vector, in our DFT code, 4 runs (32 to 64 atoms): 16 to 66 s each on 16 vCPUs (AMD EPYC, Intel Xeon).", "r²SCAN relaxation between two leads, in our DFT code (82 atoms): 12 s on one H100.", "r²SCAN transmission in our DFT code (122 atoms): 1,005 s on 32 vCPUs (AMD EPYC).", "PBEsol transmission in our DFT code (122 atoms): 78 s on one H100.", "LAK transmission in our DFT code (122 atoms): 1,920 s on 32 vCPUs (AMD EPYC)."]}